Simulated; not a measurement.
{"material": "amorphous Hf₅₇Al₂₈Si₁₅ oxide", "family": "amorphous high-κ oxides", "design": {"base": "Hf", "second": "Al", "second_percent": 28, "third": "Si", "third_percent": 15, "fourth": null, "fourth_percent": 0, "nitrogen": 0}, "nominal_atomic_percent": {"Al": 9.79, "Hf": 19.93, "O": 65.03, "Si": 5.24}, "method": "One cell of this glass, which learned potentials quenched from the melt and DFT then relaxed. One cell's values scatter about the glass's. Springs kept the hot anions from pairing. So fast a quench leaves more disorder than a real glass has, and the composition may really crystallise or unmix. VASP then calculated the cells in r²SCAN+rVV10 at one k-point, without spin. A cell counts as relaxed if no force is over 0.15 eV/Å. A learned potential proposes how the ions follow a strain or a field, and directions in which it slides are pinned. That can leave one cell's modulus a fifth too high. The moduli are Voigt's averages, an upper bound. Neighbours are counted within 1.32 times the cation's usual distance to its three nearest anions, and their means are over the cations. The mean bond length averages each kind of bond's median. The formation energy is from the elements' crystals and molecules, whose runs had their own cutoff and k-meshes, with no correction. The electrons' responses are plain r²SCAN's. The spectrum is of independent electrons on a finer mesh, with the empty bands raised by HSE06's shift. Tauc's line is fitted where α is 30,000 to 200,000 per cm, and no gap is given where it ends well below the cells' lowest transitions. The index is at 633 nm, from ε∞ in a finite field, with that spectrum's dispersion.", "check_against_measurements": {"summary": "Against measurements on dense films and bulk glasses of oxides and oxynitrides, this method's mean error, and its root-mean-square error in a change, were: density 1% low and 5% (45 cases); Young's modulus 18% low and 21% (29 cases); index 1% high and 3% (34 cases); dielectric constant κ 3% low and 37% (76 cases); Tauc gap 13% low and 23% (31 cases, and 1 with no value). Over amorphous materials of all sorts, they were 1% high and 2% for 50 bond lengths, and 1% high and 13% for 53 coordination numbers. No formation energy or thermal conductivity was compared.", "properties": {"density": {"bar": "met", "least_change_taken_as_resolved": "12%"}, "Young's modulus": {"bar": "missed, with an error in a change of 21% (23% among films), against a bar of 11% and 64% for predicting no change", "least_change_taken_as_resolved": "26%"}, "refractive index": {"bar": "missed, with an error in a change of 4.1% among films, against a bar of 3.5% and 19% for predicting no change", "least_change_taken_as_resolved": "7%"}, "dielectric constant κ": {"bar": "missed, with an error in a change of 37% (45% among films), against a bar of 15% and 90% for predicting no change", "least_change_taken_as_resolved": "57%"}, "Tauc gap": {"bar": "missed, with an error in a change of 23%, against a bar of 9% and 39% for predicting no change", "least_change_taken_as_resolved": "26%"}, "mean bond length": {"bar": "missed, with an error in a change of 2.7% among films, against a bar of 2% and 22% for predicting no change", "least_change_taken_as_resolved": "4%"}, "mean coordination number": {"bar": "missed, with an error in a change of 13% (15% among films), against a bar of 10% and 69% for predicting no change", "least_change_taken_as_resolved": "17%"}}}, "atoms_in_the_cell": {"Al": 10, "Hf": 20, "O": 67, "Si": 6}, "density_g_per_cm3": 6.589, "youngs_modulus_gpa": 123.241, "mean_coordination": 5.25, "mean_bond_length_angstrom": 1.979, "formation_energy_ev_per_atom": -3.428, "static_dielectric_constant": 12.233, "refractive_index": 1.874, "tauc_gap_ev": 5.73, "bulk_modulus_gpa": 105.172, "shear_modulus_gpa": 47.229, "electronic_dielectric_constant": 3.43, "hse06_gap_between_levels_at_gamma_ev": 5.437, "failures": [], "structure_from_the_learned_potential": {"cubic_cell_side_angstrom": 10.868, "positions_angstrom": {"Al": [[2.377, 0.659, 4.407], [5.44, 10.706, 1.64], [0.975, 5.445, 8.021], [8.941, 6.86, 8.073], [10.222, 3.411, 3.667], [6.296, 8.866, 10.846], [1.76, 2.375, 2.093], [3.534, 8.383, 1.962], [5.213, 2.516, 6.983], [6.804, 6.205, 6.377]], "Hf": [[0.592, 2.696, 6.761], [3.462, 5.356, 5.988], [4.28, 7.393, 8.405], [2.635, 0.25, 7.752], [0.816, 7.943, 6.396], [10.665, 9.163, 3.334], [7.603, 4.547, 9.404], [5.785, 10.216, 7.748], [7.982, 10.73, 2.65], [8.176, 9.303, 5.596], [4.952, 2.27, 4.081], [1.225, 6.35, 3.403], [10.196, 6.516, 0.649], [10.215, 0.778, 0.478], [9.884, 10.201, 8.306], [8.433, 1.713, 6.192], [1.078, 3.159, 9.956], [7.37, 3.048, 1.754], [2.63, 5.545, 0.461], [1.711, 8.699, 9.687]], "O": [[2.294, 9.358, 0.981], [7.856, 5.4, 7.571], [4.197, 4.47, 10.653], [10.575, 6.552, 7.338], [1.715, 4.489, 6.638], [7.208, 4.866, 0.668], [1.913, 1.182, 6.025], [3.894, 8.746, 3.673], [8.355, 0.484, 4.592], [10.066, 9.339, 6.234], [5.763, 3.813, 3.007], [1.154, 9.617, 7.77], [7.198, 7.484, 0.326], [4.494, 0.935, 7.348], [6.077, 9.95, 3.201], [6.171, 1.415, 2.551], [9.042, 8.506, 8.698], [3.281, 7.312, 10.211], [3.85, 9.292, 7.641], [7.863, 7.588, 6.532], [0.211, 2.153, 2.802], [1.788, 1.938, 8.5], [8.65, 3.717, 2.993], [10.308, 2.692, 10.771], [5.894, 9.461, 5.7], [0.019, 7.547, 4.563], [10.846, 3.855, 8.278], [0.737, 5.43, 1.41], [1.49, 1.052, 0.801], [2.89, 6.753, 2.078], [9.105, 5.828, 9.754], [0.565, 4.646, 3.947], [2.931, 2.084, 3.42], [7.903, 2.545, 8.108], [7.809, 10.676, 7.146], [2.219, 6.81, 5.284], [4.139, 5.426, 4.105], [3.666, 5.272, 8.156], [5.903, 5.8, 9.252], [4.174, 0.282, 4.592], [8.615, 8.988, 3.687], [5.818, 8.707, 9.121], [9.899, 2.916, 5.402], [0.303, 7.757, 2.097], [4.871, 9.021, 1.023], [10.144, 1.161, 7.232], [4.218, 3.357, 5.776], [6.381, 2.092, 5.69], [5.076, 6.637, 6.642], [6.291, 0.616, 9.188], [9.813, 10.192, 1.829], [1.459, 5.151, 9.72], [2.907, 10.62, 9.759], [6.066, 6.398, 2.491], [1.344, 10.254, 3.898], [2.185, 3.505, 0.84], [0.196, 10.298, 9.994], [8.859, 0.576, 9.722], [3.961, 0.641, 1.233], [8.598, 1.457, 1.596], [2.087, 7.23, 7.946], [5.463, 3.399, 8.462], [8.767, 6.444, 2.024], [0.307, 7.605, 10.228], [6.965, 10.313, 0.797], [7.346, 2.706, 10.498], [6.701, 5.394, 4.876]], "Si": [[7.586, 1.538, 9.385], [4.974, 9.706, 4.36], [2.709, 10.865, 0.488], [7.29, 6.339, 1.416], [4.742, 4.651, 9.177], [5.675, 5.343, 3.657]]}}, "structure_relaxed_by_dft": {"cubic_cell_side_angstrom": 10.858, "positions_angstrom": {"Al": [[2.376, 0.662, 4.399], [5.441, 10.696, 1.638], [0.967, 5.447, 8.014], [8.93, 6.856, 8.065], [10.207, 3.409, 3.667], [6.299, 8.862, 10.826], [1.743, 2.387, 2.089], [3.534, 8.372, 1.948], [5.207, 2.51, 6.969], [6.802, 6.191, 6.366]], "Hf": [[0.595, 2.698, 6.749], [3.46, 5.344, 5.989], [4.285, 7.38, 8.404], [2.625, 0.257, 7.741], [0.819, 7.94, 6.385], [10.657, 9.147, 3.334], [7.605, 4.544, 9.403], [5.773, 10.207, 7.742], [7.98, 10.711, 2.649], [8.162, 9.298, 5.592], [4.945, 2.266, 4.07], [1.238, 6.341, 3.407], [10.198, 6.518, 0.649], [10.2, 0.782, 0.479], [9.875, 10.198, 8.299], [8.425, 1.713, 6.185], [1.068, 3.167, 9.94], [7.36, 3.041, 1.75], [2.63, 5.545, 0.453], [1.721, 8.698, 9.671]], "O": [[2.294, 9.354, 0.98], [7.845, 5.391, 7.571], [4.198, 4.462, 10.655], [10.565, 6.556, 7.336], [1.71, 4.484, 6.639], [7.227, 4.864, 0.673], [1.912, 1.191, 6.013], [3.887, 8.731, 3.662], [8.341, 0.472, 4.594], [10.052, 9.326, 6.232], [5.749, 3.807, 2.995], [1.152, 9.613, 7.759], [7.195, 7.476, 0.317], [4.49, 0.932, 7.335], [6.074, 9.933, 3.2], [6.166, 1.408, 2.557], [9.022, 8.503, 8.69], [3.283, 7.305, 10.202], [3.836, 9.285, 7.645], [7.855, 7.578, 6.526], [0.196, 2.142, 2.799], [1.777, 1.939, 8.489], [8.639, 3.727, 2.986], [10.29, 2.701, 10.768], [5.885, 9.444, 5.698], [0.016, 7.531, 4.56], [10.826, 3.852, 8.272], [0.744, 5.424, 1.407], [1.482, 1.056, 0.806], [2.896, 6.745, 2.076], [9.108, 5.829, 9.74], [0.589, 4.621, 3.939], [2.919, 2.088, 3.411], [7.885, 2.533, 8.096], [7.799, 10.669, 7.141], [2.216, 6.799, 5.279], [4.123, 5.425, 4.099], [3.661, 5.255, 8.15], [5.898, 5.788, 9.25], [4.17, 0.281, 4.581], [8.612, 8.976, 3.686], [5.815, 8.692, 9.107], [9.886, 2.917, 5.397], [0.323, 7.749, 2.094], [4.874, 9.015, 1.018], [10.132, 1.157, 7.218], [4.211, 3.353, 5.766], [6.372, 2.085, 5.674], [5.077, 6.619, 6.643], [6.273, 0.604, 9.193], [9.82, 10.188, 1.836], [1.453, 5.164, 9.708], [2.897, 10.623, 9.748], [6.063, 6.394, 2.485], [1.352, 10.227, 3.923], [2.177, 3.505, 0.831], [0.201, 10.296, 9.984], [8.85, 0.583, 9.711], [3.964, 0.645, 1.235], [8.587, 1.451, 1.595], [2.092, 7.216, 7.93], [5.457, 3.382, 8.453], [8.773, 6.467, 2.035], [0.31, 7.611, 10.215], [6.969, 10.303, 0.796], [7.329, 2.703, 10.494], [6.693, 5.381, 4.865]], "Si": [[7.565, 1.535, 9.382], [4.967, 9.689, 4.356], [2.706, 0.008, 0.488], [7.298, 6.342, 1.419], [4.737, 4.632, 9.173], [5.661, 5.337, 3.647]]}}, "run_times": ["melt and quench on the learned potential PET-MAD-S 1.6 (with VASP's single points, to correct its pressure), 6 runs (100 to 103 atoms): 6,459 to 8,254 s each on 4 vCPUs (AMD EPYC).", "r²SCAN+rVV10 relaxation in VASP, 6 runs (100 to 103 atoms): 406 to 1,111 s each on 16 vCPUs (AMD EPYC, Intel Xeon).", "r²SCAN response to a field in VASP, 4 runs (100 to 103 atoms): 1,271 to 2,251 s each on 16 vCPUs (AMD EPYC).", "r²SCAN+rVV10 force constants in VASP, 4 runs (100 to 103 atoms): 333 to 848 s each on 16 vCPUs (AMD EPYC).", "r²SCAN+rVV10 elastic constants in VASP, 6 runs (100 to 103 atoms): 738 to 1,164 s each on 16 vCPUs (AMD EPYC, Intel Xeon).", "HSE06 levels in VASP, 4 runs (100 to 103 atoms): 197 to 269 s each on 16 vCPUs (AMD EPYC, Intel Xeon).", "r²SCAN optical spectrum in VASP, 4 runs (100 to 103 atoms): 559 to 1,027 s each on 16 vCPUs (AMD EPYC)."]}